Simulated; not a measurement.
{"formula": "NaDyNiWO6", "space_group": "P2_1", "property": "lattice thermal conductivity", "of": {"temperature_K": 600}, "method": {"name": "the phonons' Boltzmann equation with three-phonon, four-phonon and isotope scattering but none by spins, and wave-like tunnelling between branches, on forces from r²SCAN+U", "program": "Our DFT code, phono3py 4.13 and FourPhonon 1.3, with our own scripts for the force constants", "known_error": "In our test of r²SCAN near 300 K on 7 crystals with such strongly damped phonons, it was typically a factor of 1.4 from the measured value, and mostly too low. None of those was a metal or a magnet, or held hydrogen."}, "notes": ["The crystal is taken as perfectly ordered, and any mixing of its elements on one kind of site, as in a solid solution, would usually lower the conductivity, and greatly if their masses differ widely.", "The conductivity is a mean over directions, for the perfect lattice as it is at 0 K, whether or not that survives to this temperature.", "The force constants were fitted to the forces in 70 randomly displaced supercells, with Born charges found by perturbation theory in our DFT code with PBEsol+U, on the crystal as relaxed in that, with a U of 6.2 eV on Ni and 6.2 eV on W.", "The forces are those of the antiferromagnetic state that was calculated, at 0 K. Heat that the spins carry is left out, and so is their scattering of phonons. That scattering would lower the lattice's part, above all where the spins are disordered. In our test at 300 K, MnF₂, MnO and MnTe, and NiO and Fe₂O₃ with a U, came out at 0.7 to 1.4 times their measured conductivities, but Cr₂O₃ at 3.4 times.", "The strongest bonds set the cubic forces' share, which says little of a loosely held atom.", "The carriers' medians are weighted by the heat that each mode carries, and that of the free path needn't be the product of the other two. These medians follow whichever modes still carry the heat, so more scattering can raise them.", "Branches are counted from the lowest at each wavevector.", "The phonons' mesh has 315 wavevectors, and a listed mode's share of the heat is that of all its equivalent wavevectors together. The modes nearest Γ also stand for the longer waves that the mesh misses, so their shares, and those of the lowest frequencies, depend on the mesh.", "Tunnelling between branches is in the conductivity, and is left out of the shares of the heat and of the medians.", "The 4f levels of Dy, which scatter phonons and hold heat in a real crystal, are left out.", "The heat capacity and the diffusivity too are the vibrations' alone.", "Wavevectors q are in the reciprocal axes of the conventional cell.", "Our tests of these vibrations against measurement had no crystal with a partly filled 4f shell in the core.", "The values leave out spin–orbit coupling.", "The remaining notes are on the crystal's structure and ground state.", "Dy is calculated as trivalent, with its 4f electrons held in the core, so their moment and levels are left out. Its PAW file is pslibrary's, regenerated with an added f projector that was set by agreement with VASP.", "In our tests on oxides of divalent Mn or Ni, the gap in r²SCAN with a U was mostly too narrow, by up to 1.8 eV.", "With spin–orbit coupling a gap in r²SCAN+U is usually too narrow, so it needn't be nearer the real one than the gap without.", "The ground state's values with spin–orbit coupling are our DFT code's without it, plus the changes that VASP finds in r²SCAN+U, since our DFT code can't add it with our PAW files that hold 4f electrons in the core.", "r²SCAN+U can choose the wrong magnetic order, or give one to a crystal that really has none."], "caution": "Some of these results are doubtful; see the notes after them.", "structure": {"cell": {"a": 5.314, "b": 5.496, "c": 7.741, "beta": 90.12}, "sites": [["Na", "2a", 0.2459, 0, 0.0015], ["Dy", "2a", 0.2653, 0.1027, 0.5007], ["Ni", "2a", 0.25, 0.5434, 0.7502], ["W", "2a", 0.2395, 0.5385, 0.2342], ["O", "2a", 0.0544, 0.2189, 0.7792], ["O", "2a", 0.0746, 0.2384, 0.2166], ["O", "2a", 0.1454, 0.5049, 0.4953], ["O", "2a", 0.3293, 0.568, 0.0092], ["O", "2a", 0.4401, 0.8175, 0.3139], ["O", "2a", 0.466, 0.8428, 0.687]], "relaxed_in": "r²SCAN+U (U = 2.4 eV on Ni and 3 eV on W)", "starting_structure": "a calculated one from the Open Quantum Materials Database"}, "values": {"conductivity_W_per_m_K": 2.4, "conductivity_by_axis_W_per_m_K": {"a": 2.5, "b": 2.5, "c": 2.1}, "isotopically_pure_conductivity_W_per_m_K": 2.4, "conductivity_in_100_nm_grains_W_per_m_K": 1.9, "conductivity_by_axis_within_one_100_nm_grain_W_per_m_K": {"a": 2.0, "b": 2.1, "c": 1.6}, "frequency_below_which_heat_is_carried_in_100_nm_grains_cm-1": {"50%": 57, "90%": 206}, "percent_of_heat_by_the_lowest_three_branches_in_100_nm_grains": 79, "lattice_thermal_diffusivity_mm2_per_s": 0.7, "isochoric_heat_capacity_MJ_per_m3_K": 3.4, "heat_carriers": {"median_free_path_nm": 24, "median_speed_km_per_s": 2.8, "median_lifetime_ps": 7.6, "percent_of_heat_capacity_that_carries_half_the_heat": 0.32}, "frequency_below_which_heat_is_carried_cm-1": {"50%": 50, "90%": 162}, "percent_of_heat_by_frequency_cm-1": {"0 to 50": 50, "50 to 100": 36, "100 to 150": 3, "150 to 200": 3, "200 to 250": 1, "250 to 300": 0, "300 to 350": 1, "350 to 400": 1, "over 400": 4}, "percent_of_heat_by_branch": {"1": 31, "2": 27, "3": 27, "4": 1, "5": 1, "6": 0, "7 to 60": 13}, "modes_that_carry_the_most_heat": [{"branch": 3, "at": "q = (1/9, 0, 0)", "equivalent_wavevectors": 2, "frequency_cm-1": 39, "speed_km_per_s": 5.4, "lifetime_ps": 20, "percent_of_heat": 5.7}, {"branch": 1, "at": "q = (0, 0, 1/5)", "equivalent_wavevectors": 2, "frequency_cm-1": 25, "speed_km_per_s": 2.8, "lifetime_ps": 38, "percent_of_heat": 3.9}, {"branch": 3, "at": "q = (0, 1/7, 0)", "equivalent_wavevectors": 2, "frequency_cm-1": 48, "speed_km_per_s": 5.2, "lifetime_ps": 9.9, "percent_of_heat": 3.6}, {"branch": 2, "at": "q = (0, 0, 1/5)", "equivalent_wavevectors": 2, "frequency_cm-1": 27, "speed_km_per_s": 2.9, "lifetime_ps": 31, "percent_of_heat": 3.3}, {"branch": 1, "at": "q = (1/9, 0, 0)", "equivalent_wavevectors": 2, "frequency_cm-1": 21, "speed_km_per_s": 3.1, "lifetime_ps": 36, "percent_of_heat": 3.3}, {"branch": 3, "at": "q = (0, 0, 1/5)", "equivalent_wavevectors": 2, "frequency_cm-1": 46, "speed_km_per_s": 5.1, "lifetime_ps": 9.3, "percent_of_heat": 3.2}, {"branch": 2, "at": "q = (1/9, 1/7, 0)", "equivalent_wavevectors": 4, "frequency_cm-1": 34, "speed_km_per_s": 3.0, "lifetime_ps": 17, "percent_of_heat": 3.1}, {"branch": 3, "at": "q = (1/9, 1/7, 0)", "equivalent_wavevectors": 4, "frequency_cm-1": 63, "speed_km_per_s": 5.1, "lifetime_ps": 5.0, "percent_of_heat": 2.7}], "heat_capacity_weighted_anharmonic_linewidth_percent_of_frequency": 5.4, "cubic_forces_at_classical_thermal_displacements_percent_of_harmonic": 22, "four_phonon_percent_of_heat_carrying_phonons_scattering": 9, "tunnelling_percent_of_conductivity": 26}, "ground_state": {"method": "r²SCAN+U", "program": "our DFT code", "energy_above_hull_meV_per_atom": 2, "magnetic_order_without_4f_moments": "antiferromagnetic"}, "notes_on_the_results": {"notes": ["The conductivity would be 7% higher without four-phonon scattering, and unchanged in the relaxation-time approximation.", "Our own correction for the longest sound waves, which phono3py's mesh samples poorly, gives 15% of the conductivity.", "The grains' walls are taken to scatter every phonon. The conductivity in grains includes 0.62 W/(m K) of tunnelling, which was calculated again with the walls' scattering added to the modes' widths. The values by axis within one grain include tunnelling.", "Tunnelling isn't calculated again for the mean values without four-phonon scattering and with one isotope of each element, but is held at 0.62 W/(m K).", "By the fitted force constants, the lowest optical mode at Γ is 88 cm⁻¹, moving the atoms mostly along a, with 54% of its kinetic energy on W, 24% on Dy and 12% on O; and the lowest mode of the waves that double the cell, at q = (0, 0, 1/2), is 49 cm⁻¹, moving the atoms mostly along a, with 41% of its kinetic energy on Dy, 34% on W and 15% on O. A mode can be low because its atoms are heavy, so these shares needn't show which atom is held most loosely.", "At 600 K its phonons are strongly damped. Heat then also shifts their frequencies, which is left out, and can change the value by a third or more.", "A separate calculation of its harmonic spectrum, by frozen waves, found no imaginary mode at its own wavevectors.", "The remaining notes are on the crystal's structure and ground state.", "The ground state's band edges weren't searched for again with spin–orbit coupling, so its gap with that may be too wide."]}, "run_times": {"this_property": ["Drawing of randomly displaced supercells: 5 s on 4 vCPUs (AMD EPYC).", "Our DFT code, r²SCAN+U single point, 74 runs (spin-polarised): from 42 s (120 atoms, 4 k-points) to 4.1 min (200 atoms, 4 k-points) on 16 vCPUs (Intel Xeon), summing to 2.4 h.", "Our DFT code, PBEsol+U single point, 2 runs (40 atoms, spin-polarised): 48 s (24 k-points) and 3.4 min (96 k-points) on 16 vCPUs.", "Our DFT code, PBEsol+U relaxation (40 atoms, 24 k-points, spin-polarised, 8 steps): 4.7 min on 16 vCPUs (AMD EPYC).", "Our DFT code, PBEsol+U single point with band energies, 3 runs (40 atoms, 96 k-points, spin-polarised): from 2.6 min (bands at 9 k-points) to 5.5 min (bands at 74 k-points) on 16 vCPUs, summing to 12 min.", "Our DFT code, PBEsol+U DFPT permittivity and Born charges with their ground state (40 atoms, 24 k-points, 96-point k-mesh for the field's response in a reduced basis, spin-polarised): 22 min on 16 vCPUs (Intel Xeon).", "phono3py and FourPhonon, phonon Boltzmann transport with three-phonon scattering and randomly sampled four-phonon processes, after a fit of force constants to given forces (20 atoms, 315 three-phonon q-points): 12 min on 16 vCPUs (AMD EPYC).", "Together these used 54 vCPU-hours."]}}